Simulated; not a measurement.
{"formula": "CaAl4O7", "space_group": "C2/c", "property": "relaxed structure and ground state", "method": {"name": "optB88-vdW", "program": "VASP 6.6.1", "in_general": "The crystal is relaxed with density functional theory in VASP, a plane-wave PAW code, using optB88-vdW, a nonlocal van der Waals functional, with spin. DFT starts from a learned potential's guess (PET-MAD or PET-OMat) where that lies near the starting structure, and from the starting structure too where the guess goes far. A few collinear magnetic orders are tried wherever a moment survives, and the relaxation keeps the starting symmetry unless such an order lowers it. All this is at 0 K, for perfectly ordered crystals, without zero-point energy, spin–orbit coupling or a Hubbard U. VASP gives the energies, forces and stresses, and our own optimiser moves the atoms and the cell, with the stress corrected for the finite cutoff."}, "values": {"volume_Å3_per_atom": 12.6, "density_g_per_cm3": 2.86, "formation_energy_eV_per_atom": -3.352, "band_gap_eV": 4.08, "least_direct_gap_eV": 4.08, "magnetic_order": "none"}, "structure": {"cell": {"a": 12.87, "b": 8.92, "c": 5.475, "beta": 105.86}, "sites": [["Ca", "4e", 0, 0.1989, 0.25], ["Al", "8f", 0.1211, 0.4394, 0.7454], ["Al", "8f", 0.1623, 0.0857, 0.8066], ["O", "4e", 0, 0.4687, 0.25], ["O", "8f", 0.1153, 0.0569, 0.0768], ["O", "8f", 0.118, 0.2537, 0.6475], ["O", "8f", 0.1932, 0.4428, 0.0806]], "relaxed_in": "optB88-vdW", "starting_structure": "a measured one from the Crystallography Open Database", "before_relaxation": {"space_group": "C2/c", "cell": {"a": 12.886, "b": 8.883, "c": 5.442, "beta": 106.9}, "sites": [["Ca", "4e", 0, 0.1894, 0.25], ["Al", "8f", 0.1212, 0.4414, 0.7419], ["Al", "8f", 0.163, 0.0854, 0.8076], ["O", "4e", 0, 0.4714, 0.25], ["O", "8f", 0.1155, 0.0514, 0.0653], ["O", "8f", 0.1183, 0.2535, 0.6483], ["O", "8f", 0.1952, 0.443, 0.0829]]}}, "measured": ["Measured at 295 K: a = 12.886 Å, b = 8.883 Å, c = 5.442 Å and β = 106.90° (Personal communication to COD, 2012; COD 3500014). The relaxed volume is 1.4% larger. In the measured cell, the relaxed fractional coordinates put every atom within 0.09 Å of its measured place."], "notes_on_the_results": {"notes": ["Relaxed CaAl₄O₇: space group C2/c, 24 atoms in the primitive cell, 12.60 Å³ per atom, 2.86 g/cm³", "Neighbours: Ca has 5 O (4 at 2.34 and 1 at 2.41 Å) [distorted CaO₅ trigonal bipyramid; 2 more O at 3.03 Å]. Al1 and Al2 have 4 O at 1.74 to 1.82 Å [AlO₄ tetrahedron, angles 101 to 120°]. O1, O2 and O3 have 2 Al at 1.74 to 1.77 Å (125 to 133° apart) and 1 Ca at 2.34 to 2.41 Å. O4 has 3 Al (1 at 1.80, 1 at 1.81 and 1 at 1.82 Å). The shortest Al–Al distance is 2.94 Å and Ca–Al 3.25 Å.", "Formation energy: −3.352 eV per atom, from fcc Ca (space group Fm-3m), fcc Al (space group Fm-3m) and O₂ molecules.", "Magnetism: no moments survive from a start with parallel spins.", "Band gap (optB88-vdW): 4.08 eV, direct, at Γ."]}, "run_times": {"this_calculation": ["VASP, optB88-vdW single point, 2 runs (24 atoms): 65 s (24 k-points, spin-polarised, light settings) and 79 s (75 k-points) on 32 vCPUs (AMD EPYC).", "The learned potential PET-OMat, finite-difference Hessian to precondition DFT's relaxation (24 atoms): 19 s on 4 vCPUs (Intel Xeon).", "VASP, optB88-vdW relaxation (24 atoms, 24 k-points, 4 steps): 3.0 min on 32 vCPUs (AMD EPYC).", "VASP, optB88-vdW single point with band energies (24 atoms, 36 k-points, bands at 83 k-points): 3.0 min on 32 vCPUs (AMD EPYC).", "Together these used 4.5 vCPU-hours."]}}